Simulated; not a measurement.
{"formula": "GaPSe2S2", "space_group": "C2", "property": "effective masses", "method": {"name": "r²SCAN+rVV10 without spin–orbit coupling or phonons, as the bare bands' conductivity masses, averaged over each edge's carriers at 300 K", "program": "The DFT code and BoltzTraP2 26.3.1", "known_error": "In our tests against HSE06 with spin–orbit coupling, r²SCAN's mean masses were 8% off for the electrons of 12 semiconductors and 13% off for the holes of nine, which were mostly too light."}, "notes": ["A carrier's mass is the harmonic mean over directions.", "The distance to the next band is the least at one k-point, among the states within 0.1 eV of the edge.", "Coordinates of k are in the reciprocal axes of the conventional cell.", "The remaining notes are on the crystal's structure and ground state.", "The gap in r²SCAN+rVV10 is typically 20 to 30% too narrow, by our tests."], "structure": {"cell": {"a": 7.932, "b": 9.078, "c": 5.547, "beta": 133.96}, "sites": [["Ga", "2a", 0, 0, 0], ["P", "2b", 0, 0.2433, 0.5], ["Se", "4c", 0.2234, 0.3724, 0.474], ["S", "4c", 0.2223, 0.1263, 0.9402]], "relaxed_in": "r²SCAN+rVV10", "starting_structure": "a calculated one from the Open Quantum Materials Database"}, "values": {"electron_mass_mₑ": 0.72, "electron_masses_by_direction_mₑ": {"along b": 0.55, "at 12° from c": 0.71, "at 12° from the normal to the bc plane": 1.1}, "electron_density_of_states_mass_mₑ": 0.74, "effective_density_of_conduction_states_at_300_K_per_cm3": 1.6e+19, "conduction_bottom_at": "zone-boundary point k = (0, 1, 0)", "distance_to_the_next_conduction_band_eV": 0.85, "hole_mass_mₑ": 0.78, "hole_masses_by_direction_mₑ": {"at 11° from the normal to the ab plane": 0.7, "along b": 0.79, "at 11° from a": 0.89}, "hole_density_of_states_mass_mₑ": 0.73, "effective_density_of_valence_states_at_300_K_per_cm3": 1.6e+19, "valence_top_at": "zone-boundary point k = (0, 0, 0.5)", "distance_to_the_next_valence_band_eV": 0.59}, "ground_state": {"method": "r²SCAN+rVV10", "program": "dft", "energy_above_hull_meV_per_atom": 2, "magnetic_order": "none"}, "run_times": {"this_property": ["r²SCAN+rVV10 single point with band energies (6 atoms, 4×4×4 k-mesh, bands at 116 k-points): 15 s on 4 vCPUs (AMD EPYC).", "r²SCAN+rVV10 single point with band energies, 4 runs (6 atoms, 4×4×4 k-mesh): from 7 s (bands at 292 k-points) to 12 s (bands at 320 k-points) on 16 vCPUs (AMD EPYC), summing to 38 s.", "BoltzTraP2, band interpolation and Boltzmann transport (6 atoms, 2 bands, 626 irreducible k-points): 10 s on 4 vCPUs (AMD EPYC).", "Together these used 12 vCPU-minutes."]}}